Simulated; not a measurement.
{"formula": "NiRhF6", "space_group": "R-3", "property": "relaxed structure and formation energy", "method": {"name": "r²SCAN+U (U = 2.4 eV on Ni)", "program": "dft", "known_error": "On oxides and halides with a U in our tests, it missed measured formation enthalpies by 0.03 eV per atom and volumes by 1% on average. Its competing phases and elements may have used one too. Put on one zero, their energies agreed within 0.13 meV per atom in nine of ten, but about one magnetic run in fifty ended in another state."}, "notes": ["A learned potential took the relaxation's first steps, and DFT finished it. No distortion of lower symmetry was looked for, except any that an order of spins or orbitals brings, so the crystal may be unstable against one.", "The hull is built from a list of measured and predicted phases of these elements, in the same method. Most of those were relaxed by a learned potential and then loosely by DFT, which in a few left the potential's cell as it was.", "The energies of the metals with a U, and of O₂, F₂ and Cl₂, each have a shift that is fitted to measured formation enthalpies.", "In our tests on fluorides of Cr and Co, the method favoured the metal's higher valence by about 0.2 eV per metal atom, which bears on the energy above the hull.", "The formation energy is relative to Ni's fitted energy, fcc Rh and F₂'s fitted energy.", "Our list of phases has no other structure of this formula, so none was compared.", "The calculation leaves out spin–orbit coupling, which is strong on Rh, and can change or remove the moments, and with them the order and any gap.", "r²SCAN+U can choose the wrong magnetic order, or give one to a crystal that really has none."], "caution": "Some of these results are doubtful; see the notes after them.", "structure": {"cell": {"a": 4.933, "c": 13.535}, "sites": [["Ni", "3a", 0, 0, 0], ["Rh", "3b", 0, 0, 0.5], ["F", "18f", 0.01, 0.3584, 0.2495]], "relaxed_in": "r²SCAN+U (U = 2.4 eV on Ni)", "before_relaxation": {"source": "a calculated one from the Materials Project", "space_group": "R-3", "cell": {"a": 4.893, "c": 13.449}, "sites": [["Ni", "3a", 0, 0, 0], ["Rh", "3b", 0, 0, 0.5], ["F", "18f", 0.0063, 0.354, 0.2505]]}}, "values": {"formation_energy_eV_per_atom": -1.951, "energy_above_hull_meV_per_atom": 0, "band_gap_eV": 0.46, "gap_is_direct": false, "least_direct_gap_eV": 0.47, "density_g_per_cm3": 4.81, "volume_Å3_per_atom": 11.88, "magnetic_order": "ferromagnetic", "kind_of_order_is_decided_in_this_method": true, "net_moment_μB_per_formula_unit": 3.0, "dimensions_of_bonding": 3, "is_polar": false, "nearest_neighbours_Å": {"Rh–F": 1.92, "Ni–F": 1.99}, "neighbours": {"Ni": "6 F at 1.99 Å [NiF₆ octahedron]", "Rh": "6 F at 1.92 Å [RhF₆ octahedron]", "F": "1 Rh at 1.92 Å and 1 Ni at 1.99 Å (Rh–F–Ni 137°)"}, "shortest_distances_of_other_pairs_Å": {"Ni–Rh": 3.63}, "lowest_mixture_of_other_formulas": [{"formula": "NiRh2F12", "space_group": "P-1", "share_of_atoms": 0.469, "formation_energy_eV_per_atom": -1.714, "structure_is_by_analogy": true}, {"formula": "NiF2", "space_group": "P4_2/mnm", "share_of_atoms": 0.281, "formation_energy_eV_per_atom": -2.309, "structure_is_from": "the Materials Project"}, {"formula": "RhF3", "space_group": "R-3c", "share_of_atoms": 0.25, "formation_energy_eV_per_atom": -1.827, "structure_is_from": "the Materials Project"}], "energy_above_that_mixture_meV_per_atom": -41}, "notes_on_the_results": {"notes": ["Through its 6 F, Ni shares corners with 6 Rh. Through its 6 F, Rh shares corners with 6 Ni.", "The relaxed crystal is itself among the listed phases, one from the Materials Project, and the Materials Project or the COD lists a sample in its space group.", "Occupations of the d shells' natural orbitals, out of 1 for each spin, with U = 2.4 eV on Ni: Ni, majority 1.00 × 3, 0.99 × 2 and minority 0.99 × 3, 0.10 × 2.", "The electrons with a U may settle in several states, and this is the lowest that a search found in this cell.", "The band gap is indirect, from a point near k = (0.31, −0.02, 0.96) to the zone-boundary point k = (0.5, 0, 0.5). Both edges of the gap belong to the minority spin. The least direct gap within one spin lies at the zone-boundary point k = (0.5, 0, 0.5). Here k is in the reciprocal axes of the conventional cell.", "The crystal has moments on Rh, which has no U, and in our tests on such compounds the gap in r²SCAN+U was typically a third of HSE06's."]}, "run_times": {"relaxation_and_ground_state": ["r²SCAN+U single point, 11 runs: from 4 s (8 atoms, 98 k-points, spin-polarised) to 23 s (8 atoms, 8×8×8 k-mesh, spin-polarised) on 4 vCPUs, summing to 2.0 min.", "r²SCAN+U single point, 6 runs (spin-polarised): from 10 s (16 atoms, 108 k-points, light settings) to 43 s (32 atoms, 128 k-points) on 16 vCPUs (AMD EPYC), summing to 1.9 min.", "r²SCAN+U search for the lowest filling of the orbitals, 2 runs (8 atoms, 3×3×3 k-mesh, spin-polarised, light settings): 5 to 14 s each on 4 vCPUs (AMD EPYC).", "r²SCAN+U relaxation, 3 runs (spin-polarised): from 10 s (8 atoms, 6×6×6 k-mesh, 7 steps) to 30 s (32 atoms, 64 k-points, 4 steps) on 16 vCPUs (AMD EPYC), summing to 61 s.", "r²SCAN+U single point (32 atoms, 64 k-points, spin-polarised, light settings): 30 s on 16 vCPUs (AMD EPYC).", "r²SCAN+U single point with band energies, 2 runs (8 atoms, 8×8×8 k-mesh, spin-polarised): 8 s (bands at 38 k-points) and 12 s (bands at 247 k-points) on 16 vCPUs (AMD EPYC).", "Together these used 69 vCPU-minutes."]}}